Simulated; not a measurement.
{"material": "P2₁3 CoSi(100) on Fm-3m Ag(100)", "family": "joints between two conductors", "design": {"substrate": "Ag", "film": "CoSi", "fit": 1}, "method": "One abrupt interface between two stoichiometric slabs in vacuum, at 0 K, with the film strained to the substrate. Indices are on the axes of each space group's standard setting. Each crystal was relaxed beforehand in r²SCAN+rVV10 in VASP. The learned potential PET-MAD ranked its faces and endings, and with D3 chose the arrangement, and but for magnetic metals and some other magnets set the film's thinning and inner displacements and each slab's far face, which DFT holds as they are. r²SCAN+rVV10 in our DFT code (PAW, 480 eV, dipole correction) relaxed up to 6 Å on each side of the interface, and the same atoms of each slab alone, for up to three pairs of endings. The values are those of the pair with the highest work of separation less the cost of its two cuts, which is the potential's less what the bare slabs gain in DFT.", "check_against_measurements": {"summary": "The works were compared with published values for 30 pairs. The 6 pairs of solid elements, whose values rest on estimated surface energies, were 0.27 J/m² off (root mean square), but the 24 of a metal on a carbide, nitride or boride, mostly measured as liquid drops and then raised by 28% (the median by which the solid metals' calculated surface energies exceed their liquids' measured surface tensions), were 1.3 J/m² too high on average, and their differences hardly beat predicting none (1.15 against 1.26 J/m²). The work functions of 41 faces, nearly all of elements, were 0.31 eV off, and 0.11 eV too low on average. Works between other compounds, and the distance, are unchecked. About a fifth of the library was added after this comparison: most of its magnets, ordered alloys and semimetals, every crystal of over 24 atoms, and those with Pr, Nd or a noble gas.", "properties": {"work of separation": {"bar": "missed, with an error in a change of 1.18 J/m², against a bar of 0.45 and 1.44 for predicting no change", "least_change_taken_as_resolved": "1.45 J/m²"}, "contact potential": {"bar": "missed, with an error in a change of 0.41 eV, against a bar of 0.30 and 0.82 for predicting no change", "least_change_taken_as_resolved": "0.45 eV"}}}, "warnings": ["Nothing tests how far the two crystals would react in time, or whether this interface could be grown. Other faces, endings or oxygen contents can give very different values."], "substrate": {"formula": "Ag", "space_group": "Fm-3m", "lattice_lengths_A": [4.083, 4.083, 4.083], "face": "(100)", "cells_in_the_ending": 1, "outer_planes_before_relaxing": "Ag, Ag at 2.0 Å", "bare_work_function_eV": 4.32}, "film": {"formula": "CoSi", "space_group": "P2_13", "lattice_lengths_A": [4.376, 4.376, 4.376], "face": "(100)", "cells_in_the_ending": 1, "outer_planes_before_relaxing": "CoSi, CoSi at 0.9 Å, CoSi at 2.2 Å", "on_the_relaxed_bare_face": "each element's outermost atom lies at a depth of 0.0 Å for Si and 0.0 Å for Co", "note": "The lattice lengths are the unstrained crystal's, and the bare levels the strained film's.", "bare_work_function_eV": 4.6}, "fit": "4 cells of CoSi(100) on 9 of Ag(100), with [001] along [011], in 75.0 Å² and 150 atoms; the film is strained by −1.0% and −1.0% in the plane and +1.0% along its normal", "values": {"work_of_separation_J_per_m2": 2.19, "shortest_distance_across_A": 2.45, "contact_potential_eV": 0.28}, "standard_errors": {}, "definitions": {"work_of_separation_J_per_m2": "The energy to part the interface into two relaxed slabs, with the film still strained.", "shortest_distance_across_A": "The shortest distance between an atom of the substrate and one of the film.", "contact_potential_eV": "The film's work function less the substrate's, on the bare faces that join."}, "search": ["the learned potential PET-MAD, with D3's dispersion, relaxed 32 placings, and has a work of separation of 2.43 J/m² for this one", "CoSi ends, before relaxing and in one cell of its face, in CoSi, CoSi at 0.9 Å, CoSi at 2.2 Å", "CoSi is chiral, and the search may have laid it in either hand"], "other_endings": [], "bonding": "shortest distance across 2.45 Å (Si–Ag, the film's atom first); contacts within 1.17 times their covalent radii and 0.7 Å of both atoms' shortest: Si–Ag 10.7 per nm² at 2.45–2.95 Å, Co–Ag 18.7 per nm² at 2.52–3.10 Å", "structure": {"cell_A": [[8.661, 0.0, 0.0], [0.0, 8.661, 0.0], [0.0, 0.0, 38.4]], "symbols": "Ag Ag Ag Ag Ag Ag Ag Ag Ag Ag Ag Ag Ag Ag Ag Ag Ag Ag Ag Ag Ag Ag Ag Ag Ag Ag Ag Ag Ag Ag Ag Ag Ag Ag Ag Ag Ag Ag Ag Ag Ag Ag Ag Ag Ag Ag Ag Ag Ag Ag Ag Ag Ag Ag Co Si Si Co Co Si Si Co Co Si Si Co Co Si Si Co Co Si Si Co Co Si Si Co Co Si Si Co Co Si Si Co Co Si Si Co Co Si Si Co Co Si Si Co Co Si Si Co Co Si Si Co Co Si Si Co Co Si Si Co Co Si Si Co Co Si Si Co Co Si Si Co Co Si Si Co Co Si Si Co Co Si Si Co Co Si Si Co Co Si Si Co Co Si Si Co", "substrate_atoms": 54, "positions_from_the_learned_potential_A": [[1.44, 1.45, 7.19], [8.66, 8.66, 9.2], [1.44, 1.45, 11.25], [0.04, 8.65, 13.28], [1.48, 1.41, 15.39], [8.6, 0.08, 17.5], [1.44, 4.33, 7.19], [8.66, 2.89, 9.2], [1.44, 4.33, 11.25], [0.03, 2.89, 13.29], [1.47, 4.37, 15.38], [8.58, 2.89, 17.21], [1.44, 7.22, 7.19], [8.66, 5.77, 9.2], [1.44, 7.22, 11.25], [0.04, 5.78, 13.27], [1.45, 7.22, 15.49], [8.57, 5.7, 17.48], [4.33, 1.45, 7.19], [2.89, 8.66, 9.2], [4.33, 1.45, 11.25], [2.87, 8.65, 13.28], [4.27, 1.45, 15.31], [3.05, 8.64, 17.59], [4.33, 4.33, 7.19], [2.89, 2.89, 9.2], [4.33, 4.33, 11.25], [2.87, 2.89, 13.28], [4.26, 4.32, 15.3], [2.86, 2.91, 17.57], [4.33, 7.22, 7.19], [2.89, 5.77, 9.2], [4.33, 7.22, 11.25], [2.87, 5.78, 13.28], [4.26, 7.22, 15.29], [3.0, 5.82, 17.59], [7.21, 1.45, 7.19], [5.77, 8.66, 9.2], [7.22, 1.45, 11.25], [5.76, 8.65, 13.28], [7.25, 1.41, 15.23], [5.81, 8.62, 17.15], [7.21, 4.33, 7.19], [5.77, 2.89, 9.2], [7.22, 4.33, 11.25], [5.76, 2.89, 13.27], [7.24, 4.36, 15.22], [5.8, 2.88, 17.17], [7.21, 7.22, 7.19], [5.77, 5.77, 9.2], [7.22, 7.22, 11.25], [5.76, 5.78, 13.28], [7.3, 7.21, 15.27], [5.78, 5.79, 17.15], [7.23, 6.22, 31.14], [8.03, 4.05, 31.21], [0.73, 6.27, 30.55], [5.9, 4.07, 30.31], [8.11, 4.97, 29.03], [7.24, 2.76, 29.04], [5.9, 4.94, 28.22], [0.69, 2.81, 28.14], [7.19, 6.24, 26.88], [8.06, 4.12, 26.84], [0.74, 6.28, 26.02], [5.94, 4.07, 25.97], [8.11, 4.98, 24.68], [7.25, 2.77, 24.63], [5.9, 4.93, 23.82], [0.7, 2.81, 23.78], [7.19, 6.23, 22.5], [8.06, 4.12, 22.43], [0.75, 6.3, 21.6], [5.96, 4.08, 21.61], [8.07, 4.99, 20.32], [7.22, 2.78, 20.08], [5.88, 4.95, 19.44], [0.74, 2.83, 19.55], [2.9, 6.22, 31.14], [3.7, 4.05, 31.21], [5.06, 6.27, 30.55], [1.57, 4.07, 30.31], [3.78, 4.97, 29.03], [2.91, 2.76, 29.04], [1.57, 4.94, 28.22], [5.02, 2.81, 28.14], [2.86, 6.24, 26.88], [3.73, 4.12, 26.84], [5.07, 6.28, 26.02], [1.61, 4.07, 25.97], [3.78, 4.98, 24.68], [2.92, 2.77, 24.63], [1.57, 4.93, 23.83], [5.03, 2.81, 23.78], [2.86, 6.24, 22.52], [3.74, 4.12, 22.44], [5.09, 6.3, 21.58], [1.62, 4.09, 21.63], [3.75, 4.99, 20.33], [2.89, 2.77, 20.22], [1.54, 4.95, 19.45], [5.01, 2.84, 19.55], [7.23, 1.89, 31.14], [8.03, 8.38, 31.21], [0.73, 1.94, 30.55], [5.9, 8.4, 30.31], [8.11, 0.64, 29.03], [7.24, 7.09, 29.04], [5.9, 0.61, 28.22], [0.69, 7.14, 28.14], [7.19, 1.91, 26.88], [8.06, 8.45, 26.84], [0.74, 1.95, 26.02], [5.94, 8.4, 25.97], [8.11, 0.65, 24.68], [7.25, 7.1, 24.63], [5.9, 0.59, 23.82], [0.7, 7.14, 23.77], [7.19, 1.9, 22.51], [8.06, 8.44, 22.43], [0.73, 1.95, 21.64], [5.95, 8.39, 21.58], [8.07, 0.65, 20.32], [7.23, 7.12, 20.06], [5.89, 0.71, 19.47], [0.78, 7.17, 19.47], [2.9, 1.89, 31.14], [3.7, 8.38, 31.21], [5.06, 1.94, 30.55], [1.57, 8.4, 30.31], [3.78, 0.64, 29.03], [2.91, 7.09, 29.04], [1.57, 0.61, 28.22], [5.02, 7.14, 28.14], [2.86, 1.91, 26.88], [3.73, 8.45, 26.84], [5.07, 1.95, 26.02], [1.61, 8.4, 25.97], [3.78, 0.65, 24.68], [2.92, 7.1, 24.63], [1.56, 0.6, 23.82], [5.04, 7.14, 23.77], [2.86, 1.9, 22.53], [3.74, 8.44, 22.44], [5.08, 1.95, 21.64], [1.62, 8.41, 21.61], [3.74, 0.64, 20.34], [2.92, 7.11, 20.17], [1.55, 0.71, 19.47], [5.04, 7.17, 19.39]], "relaxed_positions_A": [[1.44, 1.45, 7.19], [8.66, 8.66, 9.2], [1.44, 1.45, 11.25], [0.04, 8.65, 13.28], [1.49, 1.4, 15.4], [8.62, 0.07, 17.48], [1.44, 4.33, 7.19], [8.66, 2.89, 9.2], [1.44, 4.33, 11.25], [0.03, 2.89, 13.29], [1.48, 4.37, 15.39], [8.6, 2.89, 17.18], [1.44, 7.22, 7.19], [8.66, 5.77, 9.2], [1.44, 7.22, 11.25], [0.04, 5.78, 13.28], [1.46, 7.22, 15.5], [8.63, 5.71, 17.47], [4.33, 1.45, 7.19], [2.89, 8.66, 9.2], [4.33, 1.45, 11.25], [2.87, 8.66, 13.3], [4.27, 1.45, 15.33], [3.02, 8.63, 17.58], [4.33, 4.33, 7.19], [2.89, 2.89, 9.2], [4.33, 4.33, 11.25], [2.87, 2.89, 13.29], [4.27, 4.32, 15.33], [2.87, 2.91, 17.53], [4.33, 7.22, 7.19], [2.89, 5.77, 9.2], [4.33, 7.22, 11.25], [2.87, 5.78, 13.3], [4.27, 7.22, 15.31], [3.0, 5.81, 17.58], [7.21, 1.45, 7.19], [5.77, 8.66, 9.2], [7.22, 1.45, 11.25], [5.76, 8.65, 13.29], [7.25, 1.4, 15.23], [5.8, 8.63, 17.16], [7.21, 4.33, 7.19], [5.77, 2.89, 9.2], [7.22, 4.33, 11.25], [5.76, 2.89, 13.29], [7.25, 4.37, 15.23], [5.81, 2.88, 17.15], [7.21, 7.22, 7.19], [5.77, 5.77, 9.2], [7.22, 7.22, 11.25], [5.76, 5.78, 13.29], [7.31, 7.21, 15.3], [5.79, 5.79, 17.16], [7.21, 6.21, 31.21], [8.02, 4.04, 31.28], [0.71, 6.27, 30.62], [5.89, 4.07, 30.38], [8.1, 4.96, 29.1], [7.23, 2.75, 29.11], [5.88, 4.93, 28.29], [0.68, 2.81, 28.21], [7.18, 6.23, 26.95], [8.04, 4.11, 26.91], [0.73, 6.28, 26.09], [5.93, 4.06, 26.04], [8.1, 4.97, 24.75], [7.23, 2.76, 24.7], [5.89, 4.93, 23.88], [0.69, 2.8, 23.84], [7.18, 6.23, 22.54], [8.05, 4.11, 22.49], [0.74, 6.3, 21.66], [5.94, 4.09, 21.64], [8.06, 4.99, 20.36], [7.22, 2.78, 20.13], [5.87, 4.97, 19.48], [0.74, 2.86, 19.57], [2.88, 6.21, 31.21], [3.69, 4.04, 31.28], [5.05, 6.27, 30.62], [1.56, 4.07, 30.38], [3.77, 4.96, 29.1], [2.9, 2.75, 29.11], [1.55, 4.93, 28.29], [5.01, 2.81, 28.21], [2.85, 6.23, 26.95], [3.71, 4.11, 26.91], [5.06, 6.28, 26.09], [1.6, 4.06, 26.04], [3.77, 4.97, 24.75], [2.9, 2.76, 24.7], [1.56, 4.93, 23.89], [5.03, 2.8, 23.83], [2.86, 6.24, 22.55], [3.73, 4.12, 22.5], [5.08, 6.3, 21.63], [1.6, 4.09, 21.66], [3.74, 4.99, 20.37], [2.89, 2.77, 20.25], [1.53, 4.98, 19.51], [5.01, 2.85, 19.56], [7.21, 1.88, 31.21], [8.02, 8.37, 31.28], [0.71, 1.94, 30.62], [5.89, 8.4, 30.38], [8.1, 0.63, 29.1], [7.23, 7.08, 29.11], [5.88, 0.6, 28.29], [0.68, 7.14, 28.21], [7.18, 1.9, 26.95], [8.04, 8.44, 26.91], [0.73, 1.95, 26.09], [5.93, 8.39, 26.04], [8.1, 0.64, 24.75], [7.23, 7.09, 24.7], [5.89, 0.59, 23.88], [0.69, 7.13, 23.83], [7.18, 1.9, 22.55], [8.05, 8.44, 22.48], [0.72, 1.96, 21.68], [5.94, 8.4, 21.61], [8.06, 0.65, 20.35], [7.23, 7.11, 20.13], [5.87, 0.72, 19.49], [0.78, 7.19, 19.51], [2.88, 1.88, 31.21], [3.69, 8.37, 31.28], [5.05, 1.94, 30.62], [1.56, 8.4, 30.38], [3.77, 0.63, 29.1], [2.9, 7.08, 29.11], [1.55, 0.6, 28.29], [5.01, 7.14, 28.21], [2.85, 1.9, 26.95], [3.71, 8.44, 26.91], [5.06, 1.95, 26.09], [1.6, 8.39, 26.04], [3.77, 0.64, 24.75], [2.9, 7.09, 24.7], [1.55, 0.59, 23.89], [5.03, 7.13, 23.83], [2.85, 1.9, 22.56], [3.72, 8.44, 22.49], [5.07, 1.96, 21.67], [1.6, 8.42, 21.64], [3.73, 0.64, 20.37], [2.93, 7.11, 20.23], [1.54, 0.72, 19.51], [5.05, 7.18, 19.41]], "largest_force_eV_per_A": 0.015}, "run_times": ["structure search with the learned potential PET-MAD and D3 (150 atoms): 127 s on 16 vCPUs (Intel Xeon).", "r²SCAN+rVV10 relaxation of a slab in our DFT code, 3 runs (54 to 150 atoms): 39 to 277 s each on 16 vCPUs (AMD EPYC).", "r²SCAN+rVV10 single point of a slab in our DFT code, 3 runs (54 to 150 atoms): 51 to 350 s each on 16 vCPUs (AMD EPYC, Intel Xeon)."]}